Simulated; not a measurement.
{"formula": "Ca2BeSi2O7", "space_group": "P-42_1m", "property": "infrared spectrum", "method": {"name": "r²SCAN, from the harmonic vibrations at Γ and the Born charges", "program": "dft", "known_error": "In our tests of r²SCAN on 200 measured infrared and Raman lines of 41 crystals, half of the frequencies were within 1.6% and nine in ten within 7%, soft ones worst, but no intensity was compared with a measurement."}, "notes": ["By symmetry, the optical modes are 10A1 + 7B1, seen in Raman spectra alone; 10B2 + 18E, seen in both Raman and infrared spectra; and 6A2, seen in neither.", "Only a few kinds of bond are examined in naming a mode's motion, so it may also stretch others.", "The lines are at their harmonic, transverse frequencies. Stability away from Γ wasn't calculated. Intensities are areas, averaged over directions and for a mole of the formula as it's written. A relative one has the largest as 100, and is null where symmetry forbids the line. Brackets give the direction of the field that is absorbed. Only the main shares of the kinetic energy are given.", "The remaining notes are on the crystal's structure and ground state.", "The gap in r²SCAN is typically 20 to 30% too narrow, by our tests."], "caution": "Some of these results are doubtful; see the notes after them.", "structure": {"cell": {"a": 7.411, "c": 4.984}, "sites": [["Ca", "4e", 0.164, 0.664, 0.4872], ["Be", "2a", 0, 0, 0], ["Si", "4e", 0.3526, 0.8526, 0.0397], ["O", "2c", 0, 0.5, 0.8338], ["O", "4e", 0.3598, 0.8598, 0.7185], ["O", "8f", 0.0863, 0.1647, 0.8185]], "relaxed_in": "r²SCAN", "starting_structure": "a measured one from the Crystallography Open Database"}, "values": {"infrared_active_lines": 28, "strongest_line_cm-1": 456, "its_intensity_km_per_mol": 1288, "total_intensity_km_per_mol": 8284, "highest_polar_longitudinal_frequency_cm-1": 1107, "lines": [{"frequency_cm-1": 93, "symmetry": "B1", "relative_intensity": null, "raman_active": true, "kinetic_energy": "Ca 94%"}, {"frequency_cm-1": 106, "symmetry": "E (⊥ c)", "relative_intensity": 1, "raman_active": true, "kinetic_energy": "O 67%, Ca 25%"}, {"frequency_cm-1": 122, "symmetry": "A2", "relative_intensity": null, "raman_active": false, "kinetic_energy": "Ca 55%, O 44%"}, {"frequency_cm-1": 155, "symmetry": "E (⊥ c)", "relative_intensity": 23, "raman_active": true, "kinetic_energy": "Ca 66%, O 23%"}, {"frequency_cm-1": 192, "symmetry": "A1", "relative_intensity": null, "raman_active": true, "kinetic_energy": "Ca 76%, O 19%"}, {"frequency_cm-1": 203, "symmetry": "E (⊥ c)", "relative_intensity": 6, "raman_active": true, "kinetic_energy": "O 41%, Ca 32%, Si 27%"}, {"frequency_cm-1": 210, "symmetry": "B1", "relative_intensity": null, "raman_active": true, "kinetic_energy": "O 80%"}, {"frequency_cm-1": 217, "symmetry": "E (⊥ c)", "relative_intensity": 0, "raman_active": true, "kinetic_energy": "Ca 45%, O 37%, Si 16%"}, {"frequency_cm-1": 220, "symmetry": "A1", "relative_intensity": null, "raman_active": true, "kinetic_energy": "Ca 51%, O 34%, Si 15%"}, {"frequency_cm-1": 227, "symmetry": "A2", "relative_intensity": null, "raman_active": false, "kinetic_energy": "O 42%, Ca 41%, Si 16%"}, {"frequency_cm-1": 247, "symmetry": "E (⊥ c)", "relative_intensity": 0, "raman_active": true, "kinetic_energy": "O 58%, Ca 30%"}, {"frequency_cm-1": 250, "symmetry": "A1", "relative_intensity": null, "raman_active": true, "kinetic_energy": "Ca 42%, O 36%, Si 22%"}, {"frequency_cm-1": 252, "symmetry": "B2 (∥ c)", "relative_intensity": 33, "raman_active": true, "kinetic_energy": "Ca 53%, O 43%"}, {"frequency_cm-1": 283, "symmetry": "E (⊥ c)", "relative_intensity": 21, "raman_active": true, "kinetic_energy": "Ca 62%, O 31%"}, {"frequency_cm-1": 298, "symmetry": "A2", "relative_intensity": null, "raman_active": false, "kinetic_energy": "O 93%"}, {"frequency_cm-1": 298, "symmetry": "B2 (∥ c)", "relative_intensity": 10, "raman_active": true, "kinetic_energy": "Ca 73%, O 24%"}, {"frequency_cm-1": 299, "symmetry": "B1", "relative_intensity": null, "raman_active": true, "kinetic_energy": "O 70%, Be 15%"}, {"frequency_cm-1": 312, "symmetry": "A1", "relative_intensity": null, "raman_active": true, "kinetic_energy": "O 83%"}, {"frequency_cm-1": 321, "symmetry": "E (⊥ c)", "relative_intensity": 5, "raman_active": true, "kinetic_energy": "O 96%"}, {"frequency_cm-1": 324, "symmetry": "B2 (∥ c)", "relative_intensity": 7, "raman_active": true, "kinetic_energy": "O 65%, Ca 22%"}, {"frequency_cm-1": 327, "symmetry": "A1", "relative_intensity": null, "raman_active": true, "kinetic_energy": "O 74%, Ca 20%"}, {"frequency_cm-1": 329, "symmetry": "B1", "relative_intensity": null, "raman_active": true, "kinetic_energy": "O 94%"}, {"frequency_cm-1": 344, "symmetry": "E (⊥ c)", "relative_intensity": 2, "raman_active": true, "kinetic_energy": "O 76%, Si 16%"}, {"frequency_cm-1": 401, "symmetry": "B2 (∥ c)", "relative_intensity": 4, "raman_active": true, "kinetic_energy": "O 54%, Si 25%, Ca 15%"}, {"frequency_cm-1": 414, "symmetry": "B2 (∥ c)", "relative_intensity": 0, "raman_active": true, "kinetic_energy": "O 77%, Be 16%"}, {"frequency_cm-1": 424, "symmetry": "E (⊥ c)", "relative_intensity": 16, "raman_active": true, "kinetic_energy": "O 74%"}, {"frequency_cm-1": 452, "symmetry": "A2", "relative_intensity": null, "raman_active": false, "kinetic_energy": "O 63%, Si 34%"}, {"frequency_cm-1": 456, "symmetry": "E (⊥ c)", "relative_intensity": 100, "raman_active": true, "kinetic_energy": "O 71%, Si 25%"}, {"frequency_cm-1": 463, "symmetry": "B1", "relative_intensity": null, "raman_active": true, "kinetic_energy": "O 68%, Si 32%"}, {"frequency_cm-1": 502, "symmetry": "E (⊥ c)", "relative_intensity": 0, "raman_active": true, "kinetic_energy": "O 85%"}, {"frequency_cm-1": 503, "symmetry": "A1", "relative_intensity": null, "raman_active": true, "kinetic_energy": "O 92%"}, {"frequency_cm-1": 533, "symmetry": "A2", "relative_intensity": null, "raman_active": false, "kinetic_energy": "O 98%"}, {"frequency_cm-1": 559, "symmetry": "B2 (∥ c)", "relative_intensity": 0, "raman_active": true, "kinetic_energy": "O 77%"}, {"frequency_cm-1": 561, "symmetry": "E (⊥ c)", "relative_intensity": 7, "raman_active": true, "kinetic_energy": "O 79%"}, {"frequency_cm-1": 625, "symmetry": "A1", "relative_intensity": null, "raman_active": true, "kinetic_energy": "O 66%, Si 34%"}, {"frequency_cm-1": 665, "symmetry": "A1", "relative_intensity": null, "raman_active": true, "kinetic_energy": "O 58%, Si 41%"}, {"frequency_cm-1": 668, "symmetry": "B1", "relative_intensity": null, "raman_active": true, "kinetic_energy": "Be 79%, O 21%", "motion": "stretches Be–O"}, {"frequency_cm-1": 686, "symmetry": "B2 (∥ c)", "relative_intensity": 5, "raman_active": true, "kinetic_energy": "O 51%, Si 49%"}, {"frequency_cm-1": 715, "symmetry": "E (⊥ c)", "relative_intensity": 44, "raman_active": true, "kinetic_energy": "Be 73%, O 22%", "motion": "stretches Be–O"}, {"frequency_cm-1": 738, "symmetry": "B2 (∥ c)", "relative_intensity": 24, "raman_active": true, "kinetic_energy": "Be 55%, O 39%", "motion": "stretches Be–O"}, {"frequency_cm-1": 744, "symmetry": "E (⊥ c)", "relative_intensity": 35, "raman_active": true, "kinetic_energy": "Be 65%, O 31%", "motion": "stretches Be–O"}, {"frequency_cm-1": 847, "symmetry": "E (⊥ c)", "relative_intensity": 67, "raman_active": true, "kinetic_energy": "O 79%", "motion": "stretches Si–O"}, {"frequency_cm-1": 911, "symmetry": "A1", "relative_intensity": null, "raman_active": true, "kinetic_energy": "O 80%, Si 20%", "motion": "stretches Si–O"}, {"frequency_cm-1": 913, "symmetry": "B2 (∥ c)", "relative_intensity": 20, "raman_active": true, "kinetic_energy": "O 76%, Si 21%", "motion": "stretches Si–O"}, {"frequency_cm-1": 921, "symmetry": "E (⊥ c)", "relative_intensity": 89, "raman_active": true, "kinetic_energy": "O 54%, Si 45%", "motion": "stretches Si–O"}, {"frequency_cm-1": 929, "symmetry": "B1", "relative_intensity": null, "raman_active": true, "kinetic_energy": "O 62%, Si 37%", "motion": "stretches Si–O"}, {"frequency_cm-1": 974, "symmetry": "E (⊥ c)", "relative_intensity": 16, "raman_active": true, "kinetic_energy": "O 59%, Si 39%", "motion": "stretches Si–O"}, {"frequency_cm-1": 1005, "symmetry": "A1", "relative_intensity": null, "raman_active": true, "kinetic_energy": "O 57%, Si 43%", "motion": "stretches Si–O"}, {"frequency_cm-1": 1008, "symmetry": "B2 (∥ c)", "relative_intensity": 98, "raman_active": true, "kinetic_energy": "O 51%, Si 48%", "motion": "stretches Si–O"}, {"frequency_cm-1": 1011, "symmetry": "E (⊥ c)", "relative_intensity": 9, "raman_active": true, "kinetic_energy": "O 75%, Si 19%", "motion": "stretches Si–O"}, {"frequency_cm-1": 1016, "symmetry": "A2", "relative_intensity": null, "raman_active": false, "kinetic_energy": "O 60%, Si 40%", "motion": "stretches Si–O"}]}, "ground_state": {"method": "r²SCAN", "program": "dft", "energy_above_hull_meV_per_atom": 0, "magnetic_order": "none"}, "notes_on_the_results": {"notes": ["The second strongest line, at 1008 cm⁻¹, is 98% as strong as the strongest, so a small error could make them change places.", "The Born charges, as means over directions and each element's atoms, are 2.39 for Ca, 1.94 for Be, 2.96 for Si and −1.81 for O. A line's dipole needn't follow from the mean Born charges, since their principal values run from 1.46 to 2.18 for Be and from −2.74 to −1.34 for O."]}, "run_times": {"this_property": ["r²SCAN DFPT Γ-point phonons, permittivity and Born charges with their ground state (24 atoms, 45 k-points, further k-points of its own for the field's response): 30 s on 16 vCPUs (AMD EPYC)."]}}